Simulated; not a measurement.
{"material": "Pb(111) on TaN-ended Ta₂N(−12−11) (ε-Fe₂N structure)", "family": "metal films on conducting carbides and nitrides", "design": {"metal": "Pb(111)", "substrate": "Ta2N(-12-11):TaN"}, "interface": "Pb(111) on TaN-ended Ta₂N(−12−11) (ε-Fe₂N structure)", "metal_structure": "fcc", "model": "A clean film on a clean face, at 0 K. It is strained to a common cell with at least six of its atoms to a layer, and never to a smaller one or a multiple of that, even where the two lattices match, so it usually meets the face at many different sites. The work of adhesion is the work to part them, or twice the metal's surface energy if that is less. The contact angle follows from it by the Young–Dupré equation.", "method": "r²SCAN+rVV10 with PAW at 450 eV, in the DFT code. The learned potential PET-MAD searched for the face's reconstruction and the film's placing, and DFT relaxed the lowest that it found, with the ceramic's lower half held and the film's outer layers rigid. There is no dipole correction. Each material's crystal and surface energy, and an insulator's band edges, were calculated once beforehand, and aren't among this design's timed runs.", "check_against_measurements": {"summary": "The work of adhesion was compared with published wetting, mostly read at second hand (Samsonov 1980, Xiao 1996, Nicholas 1998, Frage 2002, and others). Nearly all is of liquid drops, whose works were divided by 0.78, the median ratio of the liquids' measured tensions to the calculated surface energies. Only six pairs on these crystals were scored, too few for a verdict. Changes between Ag, Cu, Co and Ni on TiN were 0.89 J/m² off, against 1.68 for predicting none. The one change of substrate was 2.7 J/m² off, against a single doubtful angle for Co on ZrN, so the least change is supported only for a change of metal. On TiN and TiC, Ag, Cu, Co and Sn came out 0.5 to 1.2 J/m² too high. Pairs that reacted in the laboratory or were disputed were left out, though some are allowed here, such as Co on TiC. The angle was not scored, and the height is unchecked. Those six are all on the rock salt structure. Two that were found later, Cu on Mo₂C and Ag on Ti₂SnC, were missed by 0.1 and 0.2 J/m². The second was calculated to wet fully, so its value is just twice silver's surface energy. The other structures are unchecked, as are films of Sb, Bi and compounds.", "properties": {"work of adhesion": {"bar": "missed, with an error in a change of 1.30 J/m² where at most 0.45 was allowed, on 4 independent changes where 8 were needed", "least_change_taken_as_resolved": "1.5 J/m²"}}}, "warnings": ["This face's ending names its highest atoms, or an ionic crystal's highest cation, which needn't make up its whole outer plane.", "To fit the cell, the film is strained by over 7% in one direction, far more than a thick film would hold. The work to part is that strained film's, while the metal's surface energy, which sets the contact angle and caps the work of adhesion, is the unstrained one."], "work_of_adhesion_J_per_m2": 0.93, "work_to_part_J_per_m2": 1.91, "work_to_part_before_sides_relax_J_per_m2": 2.37, "work_to_part_by_PET_MAD_J_per_m2": 1.74, "given_back_as_sides_relax_J_per_m2": {"film": 0.26, "ceramic": 0.2}, "contact_angle_degrees": 0, "metal_surface_energy_J_per_m2": 0.47, "ceramic_surface_energy_mean_of_both_faces_J_per_m2": 2.78, "first_layer_above_highest_ceramic_atom_angstrom": 2.41, "first_layer_to_nearest_ceramic_atom": {"Pb–Ta": {"least_angstrom": 2.94, "mean_angstrom": 3.1, "film_atoms": 10, "film_atoms_near_the_least": 8, "near_means_within_angstrom": 0.35}, "Pb–N": {"least_angstrom": 3.03, "mean_angstrom": 3.42, "film_atoms": 10, "film_atoms_near_the_least": 5, "near_means_within_angstrom": 0.35}}, "in_the_top_angstrom_of_a_cell_of_the_bare_face": "2 N and 6 Ta", "area_angstrom2": 102.1, "film_principal_strains": [0.0416, -0.0775], "angle_as_laid_between_film_shortest_in_plane_bond_and_face_shortest_repeat_degrees": 0.0, "k_mesh": [4, 2, 1], "crystals": ["Ta₂N is indexed in P-31m, with a = 5.279 Å, c = 4.921 Å, as DFT relaxed it. It started from the Materials Project's entry mp-1079438, which PET-MAD relaxed first."], "structure_relaxed_by_PET_MAD": {"cell_angstrom": [[7.217, 0.0, 0.0], [-2.849, 14.149, 0.0], [0.0, 0.0, 30.751]], "elements": ["Ta", "Ta", "Ta", "Ta", "Ta", "Ta", "N", "N", "N", "N", "Ta", "Ta", "Ta", "Ta", "Ta", "Ta", "N", "N", "Ta", "Ta", "Ta", "Ta", "Ta", "Ta", "N", "N", "N", "N", "Ta", "Ta", "Ta", "Ta", "Ta", "Ta", "N", "N", "Ta", "Ta", "Ta", "Ta", "Ta", "Ta", "N", "N", "N", "N", "Ta", "Ta", "Ta", "Ta", "Ta", "Ta", "N", "N", "Ta", "Ta", "Ta", "Ta", "Ta", "Ta", "N", "N", "N", "N", "Ta", "Ta", "Ta", "Ta", "Ta", "Ta", "N", "N", "Pb", "Pb", "Pb", "Pb", "Pb", "Pb", "Pb", "Pb", "Pb", "Pb", "Pb", "Pb", "Pb", "Pb", "Pb", "Pb", "Pb", "Pb", "Pb", "Pb", "Pb", "Pb", "Pb", "Pb", "Pb", "Pb", "Pb", "Pb", "Pb", "Pb", "Pb", "Pb", "Pb", "Pb", "Pb", "Pb", "Pb", "Pb", "Pb", "Pb"], "positions_angstrom": [[-0.925, 12.566, 13.531], [0.519, 5.462, 13.571], [4.419, 10.27, 13.641], [5.794, 3.176, 13.612], [2.388, 7.782, 13.602], [3.796, 0.733, 13.666], [4.195, 12.353, 13.485], [5.648, 5.272, 13.458], [0.319, 7.58, 13.462], [1.703, 0.515, 13.487], [0.09, 9.749, 13.3], [1.48, 2.658, 13.333], [2.07, 12.157, 13.287], [3.49, 5.144, 13.263], [5.443, 7.389, 13.224], [6.832, 0.302, 13.201], [3.917, 8.632, 12.366], [5.302, 1.535, 12.35], [2.416, 9.846, 11.367], [3.821, 2.767, 11.365], [4.32, 12.202, 11.272], [5.75, 5.125, 11.271], [0.482, 7.505, 11.27], [1.898, 0.435, 11.284], [0.274, 9.643, 11.172], [1.684, 2.573, 11.192], [2.182, 11.984, 11.168], [3.61, 4.912, 11.155], [1.989, 14.135, 10.958], [3.435, 7.074, 10.951], [-1.873, 9.399, 10.957], [-0.455, 2.321, 10.96], [0.054, 11.77, 10.959], [1.481, 4.692, 10.962], [-1.418, 12.984, 9.957], [0.008, 5.904, 9.955], [5.746, 7.113, 8.975], [7.17, 0.038, 8.975], [0.46, 9.472, 8.974], [1.884, 2.397, 8.974], [2.39, 11.829, 8.974], [3.814, 4.754, 8.974], [2.184, 13.968, 8.788], [3.608, 6.893, 8.788], [-1.678, 9.251, 8.788], [-0.253, 2.177, 8.788], [-1.838, 11.378, 8.619], [-0.414, 4.303, 8.619], [0.067, 13.706, 8.619], [1.492, 6.631, 8.619], [3.411, 9.024, 8.574], [4.836, 1.95, 8.574], [1.892, 10.266, 7.622], [3.317, 3.191, 7.622], [0.38, 11.506, 6.736], [1.805, 4.431, 6.736], [2.372, 13.814, 6.606], [3.796, 6.739, 6.606], [-1.487, 9.098, 6.606], [-0.062, 2.023, 6.606], [-1.685, 11.241, 6.297], [-0.261, 4.166, 6.297], [0.232, 13.583, 6.298], [1.656, 6.509, 6.298], [1.37, 8.58, 6.499], [2.795, 1.505, 6.499], [3.445, 11.113, 6.504], [4.869, 4.039, 6.504], [-1.95, 13.413, 6.347], [-0.525, 6.339, 6.347], [5.266, 7.505, 5.5], [6.69, 0.43, 5.5], [8.023, 12.533, 16.079], [8.332, 6.664, 16.41], [9.58, 9.791, 15.809], [4.746, 12.02, 16.443], [8.986, 0.996, 16.447], [10.807, 3.44, 15.703], [4.25, 6.73, 16.022], [6.216, 9.16, 16.089], [5.707, 0.882, 16.087], [7.21, 3.756, 16.215], [7.49, 12.766, 19.357], [7.876, 7.141, 19.506], [9.489, 9.936, 19.028], [11.054, 12.772, 19.516], [8.282, 1.564, 19.597], [10.048, 4.19, 18.724], [11.379, 7.134, 19.432], [5.89, 9.916, 19.203], [11.974, 1.438, 19.291], [6.235, 4.327, 19.341], [5.37, 12.058, 22.39], [5.788, 6.398, 22.39], [7.383, 9.228, 22.39], [8.978, 12.058, 22.39], [6.205, 0.738, 22.39], [7.801, 3.568, 22.39], [9.396, 6.398, 22.39], [10.991, 9.228, 22.39], [9.814, 0.738, 22.39], [11.409, 3.568, 22.39], [8.839, 13.944, 25.25], [9.256, 8.284, 25.25], [10.852, 11.114, 25.25], [5.23, 13.944, 25.25], [9.674, 2.625, 25.25], [11.27, 5.454, 25.25], [5.648, 8.284, 25.25], [7.243, 11.114, 25.25], [6.066, 2.625, 25.25], [7.661, 5.454, 25.25]]}, "structure_relaxed_by_DFT": {"cell_angstrom": [[7.217, 0.0, 0.0], [-2.849, 14.149, 0.0], [0.0, 0.0, 30.751]], "elements": ["Ta", "Ta", "Ta", "Ta", "Ta", "Ta", "N", "N", "N", "N", "Ta", "Ta", "Ta", "Ta", "Ta", "Ta", "N", "N", "Ta", "Ta", "Ta", "Ta", "Ta", "Ta", "N", "N", "N", "N", "Ta", "Ta", "Ta", "Ta", "Ta", "Ta", "N", "N", "Ta", "Ta", "Ta", "Ta", "Ta", "Ta", "N", "N", "N", "N", "Ta", "Ta", "Ta", "Ta", "Ta", "Ta", "N", "N", "Ta", "Ta", "Ta", "Ta", "Ta", "Ta", "N", "N", "N", "N", "Ta", "Ta", "Ta", "Ta", "Ta", "Ta", "N", "N", "Pb", "Pb", "Pb", "Pb", "Pb", "Pb", "Pb", "Pb", "Pb", "Pb", "Pb", "Pb", "Pb", "Pb", "Pb", "Pb", "Pb", "Pb", "Pb", "Pb", "Pb", "Pb", "Pb", "Pb", "Pb", "Pb", "Pb", "Pb", "Pb", "Pb", "Pb", "Pb", "Pb", "Pb", "Pb", "Pb", "Pb", "Pb", "Pb", "Pb"], "positions_angstrom": [[-0.964, 12.557, 13.474], [0.522, 5.468, 13.523], [4.385, 10.269, 13.615], [5.804, 3.176, 13.594], [2.394, 7.754, 13.583], [3.771, 0.767, 13.654], [4.136, 12.352, 13.437], [5.631, 5.272, 13.437], [0.316, 7.604, 13.43], [1.686, 0.53, 13.467], [0.086, 9.756, 13.273], [1.474, 2.667, 13.284], [2.022, 12.178, 13.257], [3.494, 5.142, 13.232], [5.452, 7.393, 13.227], [6.828, 0.307, 13.173], [3.909, 8.628, 12.366], [5.285, 1.542, 12.356], [2.414, 9.843, 11.327], [3.821, 2.767, 11.325], [4.315, 12.202, 11.256], [5.755, 5.138, 11.267], [0.478, 7.502, 11.262], [1.885, 0.428, 11.271], [0.275, 9.645, 11.163], [1.684, 2.575, 11.18], [2.174, 11.98, 11.163], [3.612, 4.906, 11.149], [1.958, 14.144, 10.948], [3.414, 7.078, 10.944], [-1.88, 9.424, 10.955], [-0.474, 2.348, 10.95], [0.058, 11.764, 10.921], [1.487, 4.69, 10.933], [-1.414, 12.976, 9.952], [0.014, 5.9, 9.95], [5.746, 7.113, 8.975], [7.17, 0.038, 8.975], [0.46, 9.472, 8.974], [1.884, 2.397, 8.974], [2.39, 11.829, 8.974], [3.814, 4.754, 8.974], [2.184, 13.968, 8.788], [3.608, 6.893, 8.788], [-1.678, 9.251, 8.788], [-0.253, 2.177, 8.788], [-1.838, 11.378, 8.619], [-0.414, 4.303, 8.619], [0.067, 13.706, 8.619], [1.492, 6.631, 8.619], [3.411, 9.024, 8.574], [4.836, 1.95, 8.574], [1.892, 10.266, 7.622], [3.317, 3.191, 7.622], [0.38, 11.506, 6.736], [1.805, 4.431, 6.736], [2.372, 13.814, 6.606], [3.796, 6.739, 6.606], [-1.487, 9.098, 6.606], [-0.062, 2.023, 6.606], [-1.685, 11.241, 6.297], [-0.261, 4.166, 6.297], [0.232, 13.583, 6.298], [1.656, 6.509, 6.298], [1.37, 8.58, 6.499], [2.795, 1.505, 6.499], [3.445, 11.113, 6.504], [4.869, 4.039, 6.504], [-1.95, 13.413, 6.347], [-0.525, 6.339, 6.347], [5.266, 7.505, 5.5], [6.69, 0.43, 5.5], [7.945, 12.526, 15.986], [8.261, 6.678, 16.371], [9.504, 9.831, 15.668], [4.728, 12.032, 16.394], [9.078, 1.035, 16.518], [10.818, 3.386, 15.59], [4.203, 6.655, 15.994], [6.13, 9.145, 16.008], [5.78, 0.787, 16.004], [7.28, 3.729, 16.136], [7.408, 12.754, 19.296], [7.756, 7.214, 19.437], [9.355, 9.987, 18.795], [10.959, 12.787, 19.409], [8.164, 1.618, 19.538], [9.904, 4.2, 18.574], [11.249, 7.131, 19.267], [5.716, 9.947, 19.136], [11.886, 1.43, 19.07], [6.058, 4.374, 19.234], [5.413, 12.058, 22.217], [5.831, 6.398, 22.217], [7.426, 9.228, 22.217], [9.021, 12.058, 22.217], [6.248, 0.738, 22.217], [7.844, 3.568, 22.217], [9.439, 6.398, 22.217], [11.034, 9.228, 22.217], [9.857, 0.738, 22.217], [11.452, 3.568, 22.217], [8.882, 13.944, 25.078], [9.3, 8.284, 25.078], [10.895, 11.114, 25.078], [5.274, 13.944, 25.078], [9.718, 2.625, 25.078], [11.313, 5.454, 25.078], [5.691, 8.284, 25.078], [7.287, 11.114, 25.078], [6.109, 2.625, 25.078], [7.704, 5.454, 25.078]]}, "work_of_adhesion_is_capped": "The calculated work to part is larger than the metal's own work of cohesion, so the work of adhesion is the latter. The work to part is the interface's, and a margin of under about 0.1 J/m² doesn't settle which would break first.", "notes_on_the_results": {"warnings": ["Relaxed from where they part, the two sides would give 1.97 J/m². The work to part is less, since a side lies lower when it's relaxed as it was first made."]}, "run_times": ["search of a film's placings with PET-MAD (112 atoms): 93 s on 16 vCPUs (AMD EPYC).", "r²SCAN+rVV10 relaxation of a slab, 5 runs (40 to 112 atoms): 55 to 713 s each on 16 vCPUs (AMD EPYC, Intel Xeon)."]}